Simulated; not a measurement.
{"formula": "CsPbBr3", "space_group": "Pnma", "property": "the band gap as a Kohn–Sham gap plus an explicit derivative discontinuity", "method": {"name": "the GLLB-SC potential, starting from the crystal as relaxed in r²SCAN+rVV10", "program": "GPAW 26.7.0", "run_in": "GLLB-SC", "in_general": "Kuisma and colleagues' potential (2010) models exact exchange, and jumps when an electron is added. It runs self-consistently on the ground state's structure, in any antiferromagnetic order, without spin–orbit coupling. Against measured gaps (Tran and Blaha's list, 2017), at measured cells, ours err by 0.35 eV without bias for 29 common s–p semiconductors. They average 0.8 eV too high for 19 wide-gap insulators, and 0.9 too low for four copper(I) compounds. GPAW gives the levels and the discontinuity, and our own scripts find the band edges. Any check in JDFTx uses pseudopotentials from an atomic solver of our own, since it can't read GPAW's files."}, "values": {"band_gap_in_GLLB-SC_in_eV": 3.43, "excess_of_the_least_direct_gap_over_the_band_gap_in_GLLB-SC_in_eV": 0}, "structure": {"cell": {"a": 8.434, "b": 11.736, "c": 7.909}, "sites": [["Cs", "4c", 0.0727, 0.25, 0.4746], ["Pb", "4a", 0, 0, 0], ["Br", "4c", 0.4958, 0.25, 0.57], ["Br", "8d", 0.196, 0.5362, 0.6891]], "relaxed_in": "r²SCAN+rVV10", "starting_structure": "a measured one from the Crystallography Open Database"}, "notes_on_the_results": {"notes": ["Band gap in GLLB-SC, by GPAW, on the structure that r²SCAN+rVV10 gave: 3.43 eV, direct, at Γ.", "The Kohn–Sham levels lie 2.48 eV apart, and the derivative discontinuity raises the empty ones by 0.95 eV.", "Band gap in r²SCAN+rVV10 itself, by our DFT code in the ground state: 2.34 eV, direct, at Γ."]}, "run_times": {"this_calculation": ["GPAW, GLLB-SC ground state and band-edge search (20 atoms, 18 k-points): 16 min on 16 vCPUs (Intel Xeon)."]}}